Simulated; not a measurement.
{"formula": "Gd3Rh2Ag", "space_group": "P4/mmm", "property": "relaxed structure and formation energy", "method": {"name": "r²SCAN", "program": "dft", "known_error": "On alloys and other crystals with few anions or none in our tests, it missed measured formation enthalpies by 0.05 eV per atom and volumes by 1.5% on average. Its competing phases and elements may have used any of our builds. Put on one zero, their energies agreed within 0.13 meV per atom in nine of ten, but about one magnetic run in fifty ended in another state."}, "notes": ["A learned potential took the relaxation's first steps, and DFT finished it. No distortion of lower symmetry was looked for, except any that an order of spins or orbitals brings, so the crystal may be unstable against one.", "The hull is built from a list of measured and predicted phases of these elements, in the same method. Most of those were relaxed by a learned potential and then loosely by DFT, which in a few left the potential's cell as it was.", "In our tests the cohesive energies of 22 transition metals missed by 0.4 eV per atom on average, and a compound carries its elements' errors in proportion.", "The states at the Fermi level are averaged over about 0.1 eV.", "A label such as Gd1 counts that element's sites, in the structure's order.", "The formation energy is relative to ferromagnetic hcp Gd, fcc Rh and fcc Ag.", "Our list of phases has no other structure of this formula, so none was compared.", "r²SCAN can choose the wrong magnetic order in a metal."], "caution": "Some of these results are doubtful; see the notes after them.", "structure": {"cell": {"a": 3.468, "c": 10.871}, "sites": [["Gd", "1a", 0, 0, 0], ["Gd", "2g", 0, 0, 0.3139], ["Rh", "2h", 0.5, 0.5, 0.1615], ["Ag", "1d", 0.5, 0.5, 0.5]], "relaxed_in": "r²SCAN", "before_relaxation": {"source": "a guess, made by putting other elements into another crystal's structure, and relaxing or resizing it with learned potentials", "space_group": "P4/mmm", "cell": {"a": 3.471, "c": 10.825}, "sites": [["Gd", "1a", 0, 0, 0], ["Gd", "2g", 0, 0, 0.3139], ["Rh", "2h", 0.5, 0.5, 0.161], ["Ag", "1d", 0.5, 0.5, 0.5]]}}, "values": {"formation_energy_eV_per_atom": -0.612, "energy_above_hull_meV_per_atom": 0, "cohesive_energy_eV_per_atom": 4.91, "band_gap_eV": 0.0, "states_at_fermi_level_per_eV_per_atom": 0.6, "unenhanced_sommerfeld_coefficient_mJ_per_K2_per_mol_of_atoms": 1.42, "density_g_per_cm3": 9.98, "volume_Å3_per_atom": 21.79, "magnetic_order": "ferromagnetic", "kind_of_order_is_decided_in_this_method": false, "net_moment_μB_per_formula_unit": 21.59, "dimensions_of_bonding": 3, "is_polar": false, "nearest_neighbours_Å": {"Gd–Rh": 2.96, "Gd–Ag": 3.18}, "neighbours": {"Gd1": "8 Rh at 3.02 Å and 6 Gd (2 at 3.41 and 4 at 3.47 Å)", "Gd2": "4 Rh at 2.96 Å, 4 Ag at 3.18 Å and 5 Gd (1 at 3.41 and 4 at 3.47 Å)", "Rh": "8 Gd (4 at 2.96 and 4 at 3.02 Å) and 5 Rh (4 at 3.47 and 1 at 3.51 Å)", "Ag": "8 Gd at 3.18 Å and 4 Ag at 3.47 Å"}, "shortest_distances_of_other_pairs_Å": {"Rh–Ag": 3.68}, "lowest_mixture_of_other_formulas": [{"formula": "Gd5Rh4Ag", "space_group": "P4/mmm", "share_of_atoms": 0.833, "formation_energy_eV_per_atom": -0.681, "structure_is_by_analogy": true}, {"formula": "GdAg", "space_group": "Pm-3m", "share_of_atoms": 0.167, "formation_energy_eV_per_atom": -0.264, "structure_is_from": "the Materials Project"}], "energy_above_that_mixture_meV_per_atom": -1}, "notes_on_the_results": {"notes": ["The relaxed crystal is itself among the listed phases, one built by analogy with a form of Y₃Rh₂Ag.", "The magnetic order is undecided, since the lowest states are too close to rank with confidence."]}, "run_times": {"relaxation_and_ground_state": ["The learned potential PET-OMat, first guess at the structure, which DFT may not use (6 atoms): 11 s on 4 vCPUs (AMD EPYC).", "r²SCAN single point, 16 runs (spin-polarised): from 14 s (6 atoms, 100 k-points) to 59 s (6 atoms, 800 k-points) on 4 vCPUs (Intel Xeon), summing to 9.0 min.", "r²SCAN single point (12 atoms, 400 k-points, spin-polarised): 29 s on 16 vCPUs (Intel Xeon).", "r²SCAN relaxation, 4 runs (spin-polarised): from 13 s (6 atoms, 288 k-points, 4 steps) to 67 s (12 atoms, 400 k-points, 5 steps) on 16 vCPUs (Intel Xeon), summing to 2.6 min.", "r²SCAN single point with band energies (6 atoms, 800 k-points, bands at 175 k-points, spin-polarised): 20 s on 16 vCPUs (Intel Xeon).", "Together these used 92 vCPU-minutes."]}}